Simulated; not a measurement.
{"formula": "TiCoRhZn", "space_group": "F-43m", "property": "magnetic ground state among collinear orders", "method": {"name": "r²SCAN", "program": "dft", "known_error": "On metals of V to Ni other than oxides and halides in our tests, it told rightly whether a magnet has a net moment or is an antiferromagnet in 82 of 96, made strong magnets' net moments 14% too large on average, and gave moments to 13 of 22 that have no magnetic order. Its competing phases and elements may have used any of our builds. Put on one zero, their energies agreed within 0.13 meV per atom in nine of ten, but about one magnetic run in fifty ended in another state."}, "notes": ["The moments are spins alone, and a site's is that within a sphere whose radius is about 0.4 of its atom's shortest bond.", "r²SCAN puts the magnetic metals Cr, Fe and Co too low in energy beside many of their compounds, so one that has been made can seem unstable, most of all where that element is among its competing phases.", "Plain r²SCAN's moments in the antiferromagnetic metals that we tested were about right where the measured ones are large, but 1 to 2 μB too high where those are about 2 μB or less. Plain r²SCAN also gives moments, small or large, to many metals that have no magnetic order."], "caution": "Some of these results are doubtful; see the notes after them.", "values": {"magnetic_order": "antiferromagnetic", "kind_of_order_is_decided_in_this_method": true, "net_moment_μB_per_formula_unit": 0.0, "site_moments_μB": {"Co": [0.89, -0.89], "Rh": [0.08, -0.08]}, "list_of_orders": [{"order": "the ground state's order (spins opposed in 2/3 of the Co–Co pairs at 4.19 Å)", "energy_meV_per_magnetic_atom": -12.2}, {"order": "spins opposed in half of the Co–Co pairs at 4.19 Å", "energy_meV_per_magnetic_atom": -2.0}, {"order": "Co opposed to Ti (spins opposed in all of the Co–Ti pairs at 2.56 Å and none of the Co–Co pairs at 4.19 Å) (0.3 μB on Ti and 0.6 μB on Co)", "energy_meV_per_magnetic_atom": 0}]}, "structure": {"cell": {"a": 5.923}, "sites": [["Ti", "4a", 0, 0, 0], ["Co", "4c", 0.25, 0.25, 0.25], ["Rh", "4d", 0.75, 0.75, 0.75], ["Zn", "4b", 0.5, 0.5, 0.5]], "relaxed_in": "r²SCAN", "starting_structure": "a calculated one from the Open Quantum Materials Database"}, "ground_state": {"method": "r²SCAN", "program": "dft", "energy_above_hull_meV_per_atom": 34}, "notes_on_the_results": {"notes": ["By their coarse meshes of k-points, the list's energies can be several meV off.", "Spins are opposed in 2/3 of the Co–Co pairs at 4.19 Å and in none at 5.92 Å. The spins form alternating (100) layers, 3.0 Å apart.", "This is the lowest state found from nine collinear starts. The list's distances and energies, per Co, are from rougher runs with fewer k-points, on the structure relaxed from parallel spins. With the full k-points, and relaxed only where that promised a gain, this state lies 13.8 meV per Co below the state that parallel spins led to. Relaxing this order promised next to no gain, so its structure is the one to which the parallel start relaxed. Some spins of a parallel start turned over by themselves, so there is no relaxed parallel state to compare with. The list leaves out the state without moments, which lies at +8.2."]}}